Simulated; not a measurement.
{"formula": "Bi4SnSe7", "space_group": "P-3m1", "property": "orbital make-up of the electronic states", "method": {"name": "r²SCAN+rVV10, with Löwdin's projections of the states", "program": "our DFT code", "known_error": "In our tests on 61 crystals, our DFT code and VASP agreed within 0.05 eV on a centre and 1 point on a share nine times in ten, but another choice of orbitals often changes a share by 10 to 60% of itself, and typically moves a centre by 0.1 eV, or by 0.3 for an early metal's d and 0.7 for a metal's p."}, "notes": ["Our DFT code projects the states on free atoms' orbitals, made orthogonal by Löwdin's method, and our own script averages over energy, so counts and shares are approximate.", "A shell's centre is the mean energy of the middle 80% of its filled states, over all its element's atoms, and its marks are the means around their 10% and 90% points. Its count includes its share of the bonds, so a formally empty shell has one too.", "Energies are from the valence-band top, and states are counted down to −17 eV. A shell may have gaps between its marks, so its centre is a mean and needn't be a level. Weight in a distant band can pull a mark far out, and the centre too.", "The shares of the highest filled and the lowest empty state are means over any states that are degenerate with them. Those within 0.3 eV can differ, since a flatter band nearby can outweigh that state.", "The rest of the states lies in shells that aren't named, such as most elements' outer s, or in no orbital, as between the atoms.", "These states are calculated without spin–orbit coupling, which would split Bi 6p, Se 4p and Sn 5p, and could mix or swap the make-up of the band edges.", "The remaining notes are on the crystal's structure and ground state.", "Without spin–orbit coupling, the gap in r²SCAN+rVV10 of a compound of Pb, Bi or Po can be far wider than the real one, as it is in PbTe and Bi₂Te₃.", "With spin–orbit coupling a gap in r²SCAN+rVV10 is usually too narrow, so it needn't be nearer the real one than the gap without."], "structure": {"cell": {"a": 4.157, "c": 23.003}, "sites": [["Bi", "2d", "1/3", "2/3", 0.1612], ["Bi", "2d", "1/3", "2/3", 0.4162], ["Sn", "1a", 0, 0, 0], ["Se", "1b", 0, 0, 0.5], ["Se", "2c", 0, 0, 0.2281], ["Se", "2d", "1/3", "2/3", 0.6511], ["Se", "2d", "1/3", "2/3", 0.9236]], "relaxed_in": "r²SCAN+rVV10", "starting_structure": "a calculated one from the Alexandria database"}, "values": {"filled_shells": {"Bi 6s": {"electrons_per_atom": 2.0, "centre_eV": -10.56, "lower_mark_eV": -13.8, "upper_mark_eV": -4.1}, "Bi 6p": {"electrons_per_atom": 2.3, "centre_eV": null, "lower_mark_eV": null, "upper_mark_eV": -1.9}, "Sn 5s": {"electrons_per_atom": 1.9, "centre_eV": -5.59, "lower_mark_eV": -8.6, "upper_mark_eV": -0.3}, "Sn 5p": {"electrons_per_atom": 1.7, "centre_eV": null, "lower_mark_eV": null, "upper_mark_eV": -1.7}, "Se 4p": {"electrons_per_atom": 4.5, "centre_eV": -2.57, "lower_mark_eV": -5.3, "upper_mark_eV": -0.8}}, "shares_within_0.3_eV_of_the_valence_band_top_percent": {"Se 4p": 70, "Sn 5s": 17, "Bi 6p": 5, "Bi 6s": 5, "the rest": 3}, "shares_within_0.3_eV_of_the_conduction_band_bottom_percent": {"Bi 6p": 60, "Se 4p": 13, "Sn 5p": 6, "Bi 6s": 1, "the rest": 19}, "shares_of_the_highest_filled_state_percent": {"Se 4p": 76, "Bi 6s": 11, "Bi 6p": 4, "Sn 5s": 4, "the rest": 4}, "shares_of_the_lowest_empty_state_percent": {"Bi 6p": 64, "Sn 5p": 8, "Se 4p": 5, "Bi 6s": 1, "the rest": 22}}, "ground_state": {"method": "r²SCAN+rVV10", "program": "our DFT code", "energy_above_hull_meV_per_atom": 6, "magnetic_order": "none"}, "notes_on_the_results": {"notes": ["Part of Bi 6p lies far down, among the s bands, which pull its lower mark down to −10.9 eV, and can pull its centre too, which comes out at −4.04 eV, so neither is given as a value.", "Part of Sn 5p lies far down, among the s bands, which pull its lower mark down to −13.0 eV, and can pull its centre too, which comes out at −4.28 eV, so neither is given as a value."]}, "run_times": {"this_property": ["Our DFT code, r²SCAN+rVV10 single point with density of states (12 atoms, 192 k-points, 675-point k-mesh for the density of states): 28 s on 16 vCPUs (AMD EPYC)."]}}